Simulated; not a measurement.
{"title": "C₂H₂(g) → C₂H₂*, at neighbouring atoms of two dimers in one row (bare Ge and bare Ge) on Si(001)-2×1", "sort": "addition to dangling bonds", "process": "epitaxy on Si from the vapour, or its doping, pretreatment or contamination", "equation": "C₂H₂(g) → C₂H₂*", "surface": "Si(001)-2×1: rows of dimers, eight to a cell. It is clean. The site is neighbouring atoms of two dimers in one row (Ge and Ge), which are bare. In the equation, * marks a group on the surface.", "molecules": ["acetylene"], "series": [{"series": "addition to dangling bonds, as the reaction changes (crystal: Si; face: (001)-2×1; cover of the other sites: none; at neighbouring atoms of two dimers in one row (bare Ge and bare Ge))", "what_changes": "the reaction", "here": "C₂H₂(g) → C₂H₂*"}, {"series": "addition to dangling bonds, as the site's atoms change (reaction: C₂H₂(g) → C₂H₂*; crystal: Si; face: (001)-2×1; cover of the other sites: none; site: neighbouring atoms of two dimers in one row)", "what_changes": "the site's atoms", "here": "at neighbouring atoms of two dimers in one row (bare Ge and bare Ge)"}, {"series": "addition to dangling bonds, as the site changes (reaction: C₂H₂(g) → C₂H₂*; crystal: Si; face: (001)-2×1; cover of the other sites: none; site's atoms: Ge and Ge)", "what_changes": "the site", "here": "at neighbouring atoms of two dimers in one row (bare Ge and bare Ge)"}], "method": {"slab": "The slab has 7 atomic layers, and was built at the bulk's r²SCAN+rVV10 lattice constants. Its lowest two layers are held, as is the underside's ending of H. The top's reconstruction and cover were chosen, and weren't tested against others. For this record DFT relaxed all but the 64 held atoms of the slab's 144 (Ge₂Si₁₁₀H₃₂), in a periodic cell of 15.37 by 15.37 Å at 90° (2.36 nm²) that is 25 Å high.", "dft": "Plane-wave PAW DFT in our DFT code, with a cutoff of 510 eV (around which the plane waves fade out), the single k-point (0.25, 0.25), Gaussian smearing of 0.02 eV and a dipole correction. Each gas is one molecule in a box, at the same cutoff. Structures were converged on r²SCAN+rVV10's own forces, to 0.03 eV/Å unless a doubt says otherwise, by our optimiser, in which a learned potential only chooses the next point. Each energy is then a single point with a search for lower electronic states, magnetic ones included. The values in HSE06-D3(BJ), rev-vdW-DF2 and RPBE are such single points on r²SCAN+rVV10's structures, and not those methods' own minima or saddles. RPBE has no dispersion term, so can put a state that dispersion binds, as it does a large adsorbed molecule, far too high.", "search": "Paths were searched with the potential PET-MAD (PET-MAD-S 1.6, learned from r²SCAN without spin), with D3(BJ) added. From 1 choice of reacting atoms it relaxed 96 poses with the bonds half made, tried to climb from 4 of them to saddles, and drove the bonds from 10 other starts, and found 12 paths, repeats included. One of the lowest paths was then tried in DFT. Each saddle has a negative curvature in DFT, and was followed down on both sides. A lower path, or another reaction altogether, may exist. Any barrier between the gas and the path's start wasn't searched for in DFT.", "zero_point_terms": "They are harmonic, from the vibrations of 11 atoms at and around the reacting bonds, with all the others held. Each is for r²SCAN+rVV10's own states, and needn't suit a method whose value is between others.", "warnings": "The optimiser's points go through the program's interface for dynamics, which can warn of a trajectory's energy whenever the search jumps to an unrelated structure. A real change of electronic state at a given structure shows against its single point, and is then listed as a doubt."}, "known_errors": ["This sort of step missed our check against measurements. Against the measured activation energy of acetylene's sticking on Si(001), with zero-point terms added and the lowest of our mechanisms, r²SCAN+rVV10 was 0.50 eV too low (311% of its size). On the same structures the error was 0.48 eV (302%) in HSE06-D3(BJ), 0.41 eV (255%) in rev-vdW-DF2, 0.01 eV (6%) in RPBE. An apparent activation energy of sticking is only a rough measure of the saddle's energy from the gas.", "In 94 random steps of this kind, a second search with two to four times the tries found a path more than 0.1 eV lower, or one with no barrier, in 6, where barriers averaged 1.0 eV. Six slower ones hadn't ended, and neither search can find a mechanism that wasn't among its routes.", "On our structures, mostly of non-metals, VASP's single points repeated 133 of r²SCAN+rVV10's barriers to 0.008 eV on average (1% of their mean size), and 159 reaction energies to 0.012 eV (1%). A finer k-mesh moved such values by under 0.01 eV on average (under 1%), and by 0.17 eV at most.", "Energies are electronic ones, extrapolated to no smearing, with no zero-point, thermal or entropy terms and no spin–orbit coupling. They hold for this slab and coverage, and the slab's size wasn't varied for this case."], "doubts": ["Some of these results are doubtful; see the notes after them."], "reacting_bonds": {"site_and_mechanism": "one C atom bonds to each site", "bonds_to_form": ["C145–Ge11", "C146–Ge15"]}, "outcome": "One saddle was found on the path.", "values": [{"quantity": "barrier", "definition": "The energy of the saddle less that of the path's start.", "eV": {"r²SCAN+rVV10": 0.22, "HSE06-D3(BJ)": 0.35, "rev-vdW-DF2": 0.2, "RPBE": 0.2}, "agreement": "The slab's 3 methods with dispersion span 0.15 eV, or 68% of r²SCAN+rVV10's value.", "zero_point_term_to_add_eV": {"r²SCAN+rVV10": -0.02}}, {"quantity": "saddle's energy from the gas", "definition": "The energy of the saddle less that of the reactants apart. It's negative where the saddle lies below the gas's level.", "eV": {"r²SCAN+rVV10": -0.35, "HSE06-D3(BJ)": -0.28, "rev-vdW-DF2": -0.28, "RPBE": 0.14}, "agreement": "The slab's 3 methods with dispersion agree on the sign, and span 0.07 eV, or 20% of r²SCAN+rVV10's value. RPBE, without dispersion, has the opposite sign to r²SCAN+rVV10.", "zero_point_term_to_add_eV": {"r²SCAN+rVV10": 0.01}}, {"quantity": "reverse barrier", "definition": "The energy of the saddle less that of the path's end.", "eV": {"r²SCAN+rVV10": 1.69, "HSE06-D3(BJ)": 1.73, "rev-vdW-DF2": 1.25, "RPBE": 1.23}, "agreement": "The slab's 3 methods with dispersion span 0.48 eV, or 28% of r²SCAN+rVV10's value.", "zero_point_term_to_add_eV": {"r²SCAN+rVV10": -0.12}}, {"quantity": "adsorption energy", "definition": "The energy of the path's start less that of the reactants apart. It's negative where the gas binds, before it reacts. Only places near the reacting sites were searched.", "eV": {"r²SCAN+rVV10": -0.57, "HSE06-D3(BJ)": -0.63, "rev-vdW-DF2": -0.48, "RPBE": -0.05}, "agreement": "The slab's 3 methods with dispersion agree on the sign, and span 0.15 eV, or 26% of r²SCAN+rVV10's value. RPBE, without dispersion, has the same sign as r²SCAN+rVV10.", "zero_point_term_to_add_eV": {"r²SCAN+rVV10": 0.03}}, {"quantity": "reaction energy", "definition": "The energy of the path's end less that of the reactants apart. It's negative where the step releases energy. The product is the minimum in which this path ends, relaxed again from a start with unpaired spins, and may not be the lowest.", "eV": {"r²SCAN+rVV10": -2.04, "HSE06-D3(BJ)": -2.01, "rev-vdW-DF2": -1.53, "RPBE": -1.09}, "agreement": "The slab's 3 methods with dispersion agree on the sign, and span 0.51 eV, or 25% of r²SCAN+rVV10's value. RPBE, without dispersion, has the same sign as r²SCAN+rVV10.", "zero_point_term_to_add_eV": {"r²SCAN+rVV10": 0.13}}], "rate_constants": {"about": "log₁₀ of rates in s⁻¹ over one saddle at one site, by harmonic transition-state theory. Each takes its method's energies, and r²SCAN+rVV10's quantum vibrations of the atoms that the zero-point terms cover, with those under 50 cm⁻¹ raised to that. The spread is that of the methods with dispersion. It isn't the whole error, since tunnelling, other paths, anharmonic motion and the other atoms' entropy are left out. None is given where a barrier is too low for the theory, or from a molecule that the method binds by under 3kT. They haven't been checked against measurements, and aren't rates of growth or etching.", "tables": [{"of": "From the gas over the saddle. It's for a free site and an ideal gas at 1 Torr, and holds while adsorbed molecules mostly desorb again. None is given where they would mostly fill the site.", "rates": [{"celsius": 400, "log10_per_second": {"r²SCAN+rVV10": 4.8, "HSE06-D3(BJ)": 4.3, "rev-vdW-DF2": 4.3, "RPBE": 1.1}, "spread_in_decades": 0.5}, {"celsius": 600, "log10_per_second": {"r²SCAN+rVV10": 4.4, "HSE06-D3(BJ)": 3.9, "rev-vdW-DF2": 3.9, "RPBE": 1.5}, "spread_in_decades": 0.5}, {"celsius": 800, "log10_per_second": {"r²SCAN+rVV10": 4.1, "HSE06-D3(BJ)": 3.7, "rev-vdW-DF2": 3.7, "RPBE": 1.7}, "spread_in_decades": 0.4}, {"celsius": 1000, "log10_per_second": {"r²SCAN+rVV10": 3.9, "HSE06-D3(BJ)": 3.6, "rev-vdW-DF2": 3.6, "RPBE": 1.9}, "spread_in_decades": 0.3}]}, {"of": "From the path's start over the saddle. The molecule can desorb instead, so this doesn't rank gases by how readily they react.", "rates": [{"celsius": 400, "log10_per_second": {"r²SCAN+rVV10": 10.4, "HSE06-D3(BJ)": 9.4, "rev-vdW-DF2": 10.6, "RPBE": null}, "spread_in_decades": 1.2}, {"celsius": 600, "log10_per_second": {"r²SCAN+rVV10": 10.8, "HSE06-D3(BJ)": 10.0, "rev-vdW-DF2": 10.9, "RPBE": null}, "spread_in_decades": 0.9}, {"celsius": 800, "log10_per_second": {"r²SCAN+rVV10": 11.0, "HSE06-D3(BJ)": 10.4, "rev-vdW-DF2": 11.1, "RPBE": null}, "spread_in_decades": 0.7}, {"celsius": 1000, "log10_per_second": {"r²SCAN+rVV10": 11.1, "HSE06-D3(BJ)": 10.6, "rev-vdW-DF2": 11.2, "RPBE": null}, "spread_in_decades": 0.6}]}, {"of": "Backwards from the path's end over the saddle.", "rates": [{"celsius": 400, "log10_per_second": {"r²SCAN+rVV10": 2.3, "HSE06-D3(BJ)": 2.0, "rev-vdW-DF2": 5.6, "RPBE": 5.7}, "spread_in_decades": 3.6}, {"celsius": 600, "log10_per_second": {"r²SCAN+rVV10": 5.2, "HSE06-D3(BJ)": 4.9, "rev-vdW-DF2": 7.7, "RPBE": 7.8}, "spread_in_decades": 2.8}, {"celsius": 800, "log10_per_second": {"r²SCAN+rVV10": 7.0, "HSE06-D3(BJ)": 6.8, "rev-vdW-DF2": 9.0, "RPBE": 9.1}, "spread_in_decades": 2.2}, {"celsius": 1000, "log10_per_second": {"r²SCAN+rVV10": 8.2, "HSE06-D3(BJ)": 8.0, "rev-vdW-DF2": 9.9, "RPBE": 10.0}, "spread_in_decades": 1.9}]}]}, "notes": ["HSE06-D3(BJ)'s values are less sure, since the program warned of the surface before the step, the path's start, the saddle and the path's end (dispersion reference change)."], "states": {"about": "All of these are r²SCAN+rVV10's, unless a key names another method. An atom's number is its place in the cell, and a bonded neighbour is any atom within about 1.3 times the sum of the covalent radii, which at a saddle can be a mere contact. Energies count from the surface before the step, with any arriving gas far away. An imaginary wavenumber is from DFT's curvature along a direction that the optimiser's model gave, so its size is a lower limit. Stiff vibrations are the harmonic ones above 1300 cm⁻¹, of the atoms around the reacting bonds alone. Bader's charges are left out where their basins were doubtful, and on a slab with covalent bonds between like atoms, where their signs can mislead. Löwdin's are on another scale, and are too positive by the electrons that their orbitals miss, as their mean shows. Atoms' moments are Hirshfeld's. A slab's gap and edges are those of the whole thin slab at its k-points, surface states and underside included, so they aren't the material's own. Those points omit Γ, so they can overstate even the slab's gap, and serve only to compare states. Where a molecule has no bound empty level, its LUMO is a state of its box. The dipole is the whole cell's, and is positive where its positive end is on top.", "in_order": [{"state": "the surface before the step", "is": "a minimum", "bonded_neighbours_Å": {"Ge11": "Si27 2.38, Si23 2.38, Si12 2.41", "Ge15": "Si16 2.45, Si27 2.46, Si31 2.46"}, "loewdin_charges_e": {"Ge11": 0.17, "Ge15": -0.16, "mean of all atoms": 0.04}, "gap_eV": {"r²SCAN+rVV10": 0.61, "HSE06-D3(BJ)": 0.99}, "band_edges_from_the_vacuum_eV": {"r²SCAN+rVV10": {"highest_filled": -5.33, "lowest_empty": -4.73}, "HSE06-D3(BJ)": {"highest_filled": -5.49, "lowest_empty": -4.51}}, "dipole_e_Å": -0.3}, {"state": "the arriving gas", "is": "a molecule of C₂H₂", "stiff_vibrations_per_cm": [2062, 3416, 3518], "bonded_neighbours_Å": {"C145": "H148 1.06, C146 1.20", "C146": "H147 1.06, C145 1.20"}, "loewdin_charges_e": {"C145": -0.16, "C146": -0.16, "mean of all atoms": 0.05}, "homo_lumo_gap_eV": {"r²SCAN+rVV10": 7.35, "HSE06-D3(BJ)": 7.76}}, {"state": "the path's start", "is": "a minimum", "energy_eV": -0.57, "lengths_Å": {"C145–Ge11": 2.47, "C146–Ge15": 3.75}, "stiff_vibrations_per_cm": [1971, 3276, 3392], "bonded_neighbours_Å": {"Ge11": "Si27 2.41, Si23 2.41, Si12 2.47, C145 2.47", "Ge15": "Si16 2.44, Si31 2.45, Si27 2.45", "C145": "H148 1.07, C146 1.21, Ge11 2.47", "C146": "H147 1.07, C145 1.21"}, "loewdin_charges_e": {"Ge11": 0.21, "Ge15": -0.24, "C145": -0.1, "C146": -0.08, "mean of all atoms": 0.04}, "gap_eV": {"r²SCAN+rVV10": 0.64, "HSE06-D3(BJ)": 1.02}, "dipole_e_Å": -0.03}, {"state": "the saddle", "is": "a saddle", "energy_eV": -0.35, "lengths_Å": {"C145–Ge11": 2.17, "C146–Ge15": 3.17}, "imaginary_wavenumber_per_cm": 128, "stiff_vibrations_per_cm": [1804, 3181, 3435], "bonded_neighbours_Å": {"Ge11": "C145 2.17, Si27 2.38, Si23 2.41, Si12 2.49", "Ge15": "Si27 2.41, Si16 2.44, Si31 2.45", "C145": "H148 1.08, C146 1.24, Ge11 2.17", "C146": "H147 1.07, C145 1.24"}, "loewdin_charges_e": {"Ge11": 0.19, "Ge15": -0.2, "C145": -0.25, "C146": -0.03, "mean of all atoms": 0.04}, "gap_eV": {"r²SCAN+rVV10": 0.61, "HSE06-D3(BJ)": 0.98}, "dipole_e_Å": 0.06}, {"state": "the path's end", "is": "a minimum", "energy_eV": -2.04, "lengths_Å": {"C145–Ge11": 2.0, "C146–Ge15": 1.99}, "stiff_vibrations_per_cm": [1494, 3098, 3124], "bonded_neighbours_Å": {"Ge11": "C145 2.00, Si27 2.36, Si23 2.44, Si12 2.45", "Ge15": "C146 1.99, Si27 2.36, Si31 2.44, Si16 2.45", "C145": "H148 1.09, C146 1.34, Ge11 2.00", "C146": "H147 1.09, C145 1.34, Ge15 1.99"}, "loewdin_charges_e": {"Ge11": 0.18, "Ge15": 0.19, "C145": -0.3, "C146": -0.3, "mean of all atoms": 0.04}, "moments_muB": {"cell": 0.0, "Si16": -0.57, "Si12": 0.56}, "gap_eV": {"r²SCAN+rVV10": 0.55, "HSE06-D3(BJ)": 0.91}, "dipole_e_Å": -0.04}]}, "structures": {"about": "Positions in Å of the reacting groups and the atoms that hold them, with the vacuum along +z. The slab is periodic in its plane, so two bonded atoms may be printed a cell apart. The minima and saddles are r²SCAN+rVV10's.", "the path's start": "Ge11 8.58 7.68 14.78; Si12 10.99 7.69 15.34; Ge15 8.27 11.54 15.36; Si16 10.57 11.52 14.54; Si23 7.80 5.64 13.76; Si27 7.79 9.73 13.78; Si31 7.78 13.36 13.80; C145 7.55 7.07 16.94; C146 7.35 8.26 16.94; H147 7.19 9.32 16.98; H148 7.67 6.01 17.04", "the saddle": "Ge11 8.54 7.75 14.83; Si12 10.99 7.69 15.33; Ge15 8.28 11.45 15.26; Si16 10.61 11.49 14.54; Si23 7.80 5.69 13.81; Si27 7.80 9.70 13.69; Si31 7.76 13.37 13.82; C145 7.67 8.01 16.80; C146 7.51 9.14 17.29; H147 7.37 10.10 17.71; H148 7.52 6.98 17.13", "the path's end": "Ge11 8.33 7.88 15.00; Si12 10.78 7.74 14.93; Ge15 8.41 11.29 15.00; Si16 10.85 11.52 14.93; Si23 7.77 5.76 13.92; Si27 7.84 9.60 13.46; Si31 7.74 13.36 13.89; C145 7.78 8.93 16.60; C146 7.80 10.28 16.60; H147 7.55 10.81 17.52; H148 7.52 8.41 17.51"}, "notes_on_the_results": {"doubts": ["A further relaxation, which began with an unpaired electron on each lone dangling bond, lowered the path's end by 0.17 eV in r²SCAN+rVV10, and the values use that form. The way to it wasn't calculated, and any other state with two such bonds may be too high by about as much."]}, "run_times": ["relaxations with the learned potential PET-MAD and D3(BJ) (144 atoms): 35 s on 8 vCPUs (Intel Xeon).", "r²SCAN+rVV10 relaxation in our DFT code, with the learned potential PET-MAD choosing the steps, 5 runs (144 to 150 atoms): 72 to 379 s each on 16 vCPUs (AMD EPYC, Intel Xeon).", "r²SCAN+rVV10 single point in our DFT code, with a search for lower electronic states, 7 runs (144 to 148 atoms): 112 to 711 s each on 16 vCPUs (AMD EPYC, Intel Xeon).", "search for the step's paths with the learned potential PET-MAD and D3(BJ) (148 atoms): 4,228 s on 16 vCPUs (AMD EPYC).", "r²SCAN+rVV10 relaxation of a molecule in our DFT code, with the learned potential PET-MAD choosing the steps (4 atoms): 30 s on 8 vCPUs (AMD EPYC).", "r²SCAN+rVV10 single point of a molecule in our DFT code, with a search for lower electronic states (4 atoms): 27 s on 8 vCPUs (AMD EPYC).", "r²SCAN+rVV10 search for saddles and their ends in our DFT code, with the learned potential PET-MAD choosing the steps (148 atoms): 561 s on 16 vCPUs (AMD EPYC).", "rev-vdW-DF2 single point of a molecule in our DFT code, with a search for lower electronic states (4 atoms): 10 s on 8 vCPUs (AMD EPYC).", "RPBE single point of a molecule in our DFT code, with a search for lower electronic states (4 atoms): 5 s on 8 vCPUs (AMD EPYC).", "HSE06-D3(BJ) single point of a molecule in our DFT code, with a search for lower electronic states (4 atoms): 11 s on 8 vCPUs (AMD EPYC).", "rev-vdW-DF2 single point in our DFT code, with a search for lower electronic states (144 atoms): 73 s on 16 vCPUs (AMD EPYC).", "RPBE single point in our DFT code, with a search for lower electronic states (144 atoms): 47 s on 16 vCPUs (AMD EPYC).", "HSE06-D3(BJ) single point in our DFT code, with a search for lower electronic states (144 atoms): 20 s on one H200.", "rev-vdW-DF2 single points on 3 structures in our DFT code, with a search for lower electronic states (148 atoms): 321 s on 16 vCPUs (AMD EPYC).", "RPBE single points on 3 structures in our DFT code, with a search for lower electronic states (148 atoms): 371 s on 16 vCPUs (AMD EPYC).", "HSE06-D3(BJ) single points on 3 structures in our DFT code, with a search for lower electronic states (148 atoms): 4,117 s on 16 vCPUs (Intel Xeon).", "r²SCAN+rVV10 force constants by finite differences in our DFT code, 4 runs (144 to 148 atoms): 375 to 5,982 s each on 16 vCPUs (AMD EPYC, Intel Xeon).", "r²SCAN+rVV10 force constants by finite differences in our DFT code (4 atoms): 42 s on 8 vCPUs (AMD EPYC)."]}